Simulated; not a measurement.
{"subject": "A step of wet etching: the Ge–Ge bond of GeH₂(GeH₃)–GeH₃, attacked in water by OH⁻, with 4 further water molecules", "context": "The cluster is a free molecule that stands for one site of germanium, with no lattice to hold it. The etchant is met in TMAH, KOH and ammonia baths. Clusters and etchants are crossed systematically, so this needn't be a workable etch, and one step's rate isn't a film's etch rate.", "cluster_smiles": "[GeH3][GeH2:1][GeH3:2]", "etchant_smiles": "[OH-:3]", "numbered_atoms": "1 is the centre, 2 leaves it, and 3 or an atom like it attacks. Protons on N, O, S and halogens are free to move, so the names are of the starting forms.", "total_charge": -1, "method": {"search": "A learned potential (OrbMol-v2), with a correction for the solvent that we fitted to DFT, searched at random for the complexes, intermediates and saddles, with protons passing directly or by way of the other molecules. It kept only paths on which the named etchant breaks the named bond, though a water may bind the centre too, and which leave the cluster's other bonds whole. So an attack by another of the molecules, on another bond or on a capping group may be faster. Most of that search ran on a quicker network that we taught to copy the potential, which then refined the lowest. All structures are closed shells, so no path by way of radicals, or of the solid's own electrons and holes, was searched.", "structures_and_vibrations": "B3LYP-D4 in PySCF, in a C-PCM continuum of water with SMD's radii (but at least 2 Å for metals), then converged the lowest candidates, followed each saddle downhill to both its ends by relaxations in short steps, and gave the vibrations, by differences of its forces. Its basis is def2-SVP on H to F, and def2-TZVP on heavier atoms without the main groups' f functions, with diffuse functions on N, chalcogens and halogens. Every structure, vibration and energy here is from DFT or beyond. ", "energies": "Final energies are single points by PySCF, in the def2-TZVPD basis with density fitting, in SMD's continuum of water at 25 °C, with SMD18's radii for Br and I and at least 2 Å for each metal. Elements past Kr have def2's scalar-relativistic core potentials, and there is no other relativity, no spin–orbit coupling and no counterpoise correction. The second continuum is C-PCM, with 1.2 times the van der Waals radii (1.32 Å for H, and at least 2.4 Å for metals) and no surface tensions. The values in a vacuum are on the same structures. There most ions with two or more negative charges don't bind their last electrons, which only the basis holds in. CCSD(T) is a composite estimate of its basis limit in a vacuum, with ωB97M-V's solvation energy added: Hartree–Fock in quadruple zeta, MP2's correlation extrapolated from triple and quadruple zeta (both by PySCF), and Psi4's DLPNO-CCSD(T) less its local MP2 in triple zeta, with its normal cut-offs, but for a tight one on pairs and looser ones on triples. The bases are jun-cc-pV(n+d)Z for H, B to F and Al to Cl, cc-pwCVnZ for the d block, and aug-cc-pwCVnZ less its highest diffuse shell for the heavier p block, with core potentials from Cu on. The d block's outer cores and the heavier p block's d shells are correlated, and other cores are frozen. On 14 small reactions of ours, the local approximation was 0.014 eV (0.6% of their mean size) from canonical CCSD(T) on average, and at most 0.04 eV (3%), and bound every complex a little too weakly.", "charges_and_bond_orders": "Charges, Wiberg's bond orders (both in intrinsic atomic orbitals) and frontier levels are ωB97M-V's in SMD. Atoms are numbered by their lines in that point's own structure, and angles are in degrees.", "free_energies": "A free energy adds to each method's energy the zero-point and thermal terms of a rigid rotor and harmonic oscillator, with Grimme's free-rotor entropy for soft modes, at 1 mol/L. Each state is the lowest arrangement that was found for it, with no symmetry number or entropy of conformers, so values are for one bond. Changes of conformer and of hydrogen bonds, the moves of protons away from an intermediate's centre or within the reactants' and products' complexes, and a metal's uptake of water are all taken to be fast.", "barriers_and_rates": "The barrier is the largest rise in free energy along the path, from the separate reactants, their complex, or any intermediate that is reached before that rise's top. B3LYP-D4, with estimated thermal terms, judges which minima off the path are so reached. But where such a minimum seemed deep enough to raise the barrier, and its way in lay within about 30 kJ/mol of that top, ωB97M-V at 25 °C settles it for all methods. Every method's barrier is along the path that is lowest by ωB97M-V, which needn't be its own lowest. Rates are Eyring's, with no tunnelling or recrossing. The continuum is that of pure water at 25 °C at every temperature, which is a rough stand-in for a hot or concentrated bath, and its own entropy is counted in the energy. Bringing molecules together costs a gas's entropy here, so a barrier from the separate reactants probably grows too fast with temperature, by roughly 15 kJ/mol in 100 K, and these rates give no reliable activation energy."}, "known_errors": "These calculations missed their check against measurements, in every method. On 31 measured rates of molecules in water, ωB97M-V's barriers are 13 kJ/mol (17%) off on average, which is over a hundredfold in rate. It orders 49 of 53 clearly different pairs of molecules' rates rightly, but its differences are about as far off as the measured ones are large. Against 19 etch rates of Si, Ge and their compounds, each taken as one site's barrier, it's 27 kJ/mol (30%) off, and orders only 16 of 21 clear pairs rightly, so it doesn't predict selectivities. Its 22 activation energies are 30 kJ/mol (51%) too low on average. No molecule tested an oxidation, fluoride's attack on Si, or any bond of Si or Ge but Si–O, and nothing tested HfO₂, ZrO₂, a low-k film or any III–V compound but AlN. For bonds of Ge, ωB97M-V rightly makes SiGe slower than Si in TMAH, but with a barrier 40 kJ/mol (46%) too high. That of Ge in H₂O₂ is 57 (83%) too high, which wrongly makes it slower than Si there, though it really etches far faster. Water's own path also runs in such a bath, so a barrier above water's doesn't mean that this etchant slows the step. In our own tests, three new searches in place of the one, with an earlier and less thorough way of following them up, moved 102 barriers by 4 kJ/mol (6%) on average, 13 of them by over 10, and by at most 26. Converging and vibrating the structures again in a triple-zeta basis on every atom moved 21 smaller cases' barriers by 1.2 kJ/mol (1.4%) on average, and by at most 4. The forces leave out the grid's response. Adding it, on a finer grid, moved 34 structures' free energies by 0.3 kJ/mol on average (0.4% of a typical barrier), and by at most 3.", "separate_reactants": {"about": "The zero of every level is the cluster alone at 1 mol/L, and the etchant together with its waters at 1 mol/L, each in the continuum. The etchant's waters are arranged as in a further search, for forms with fewer hydrogen bonds, whose softer vibrations lower the free energy. ", "cluster": {"centre": "Ge2", "centre's_charge": 0.15, "centre's_neighbours": [{"atoms": "Ge2–Ge3", "group": "GeH₃, which leaves", "length_ang": 2.437, "bond_order": 0.99, "charge": 0.28}, {"atoms": "Ge2–Ge1", "group": "GeH₃", "length_ang": 2.437, "bond_order": 0.99, "charge": 0.28, "angle_from_the_leaving_atom": 111}, {"atoms": "Ge2–H7", "group": "H", "length_ang": 1.546, "bond_order": 0.97, "charge": -0.08, "angle_from_the_leaving_atom": 110}, {"atoms": "Ge2–H8", "group": "H", "length_ang": 1.546, "bond_order": 0.97, "charge": -0.08, "angle_from_the_leaving_atom": 110}], "highest_filled_eV": -9.348, "lowest_empty_eV": 1.337}, "etchant_with_its_waters": {"molecules": "OH⁻ + 4 H₂O", "highest_filled_eV": -9.997}}, "mechanism": "direct: no adduct of the new group was found to lie on the path", "lowest_path_found": [{"point": "the reactants' complex", "molecules": "Ge₃H₈ + OH⁻ + 4 H₂O", "free_energy_at_25_C_kJ_per_mol": {"ωB97M-V": 33.3, "PBE0-D3(BJ)": 31.3, "r²SCAN-D4": 31.8, "LC-ωPBE-D3(BJ)": 33.1, "ωB97M-V in C-PCM": 39.9}, "energy_without_thermal_terms_by_ωB97M-V_kJ_per_mol": -26.0, "centre": "Ge2", "centre's_charge": 0.14, "centre's_neighbours": [{"atoms": "Ge2–Ge3", "group": "GeH₃, which leaves", "length_ang": 2.436, "bond_order": 0.99, "charge": 0.27}, {"atoms": "Ge2–Ge1", "group": "GeH₃", "length_ang": 2.436, "bond_order": 1.0, "charge": 0.27, "angle_from_the_leaving_atom": 111}, {"atoms": "Ge2–H12", "group": "H", "length_ang": 1.542, "bond_order": 0.96, "charge": -0.08, "angle_from_the_leaving_atom": 111}, {"atoms": "Ge2–H13", "group": "H", "length_ang": 1.547, "bond_order": 0.97, "charge": -0.08, "angle_from_the_leaving_atom": 109}]}, {"point": "saddle 1", "what": "Between the two ends of its descents, Ge2–O4 forms and Ge2–Ge3 breaks.", "unstable_mode_per_cm": "81i", "that_mode_mostly_changes": ["Ge2–O4"], "free_energy_at_25_C_kJ_per_mol": {"ωB97M-V": 102.6, "PBE0-D3(BJ)": 103.4, "r²SCAN-D4": 104.1, "LC-ωPBE-D3(BJ)": 111.7, "ωB97M-V in C-PCM": 103.8}, "energy_without_thermal_terms_by_ωB97M-V_kJ_per_mol": 46.7, "centre": "Ge2", "centre's_charge": 0.34, "centre's_neighbours": [{"atoms": "Ge2–Ge3", "group": "GeH₃, which leaves", "length_ang": 2.576, "bond_order": 0.79, "charge": 0.06}, {"atoms": "Ge2–Ge1", "group": "GeH₃", "length_ang": 2.436, "bond_order": 0.97, "charge": 0.23, "angle_from_the_leaving_atom": 95}, {"atoms": "Ge2–O4", "group": "OH", "length_ang": 2.271, "bond_order": 0.25, "charge": -1.0, "hydrogen_bonds_accepted": 1, "angle_from_the_leaving_atom": 175}, {"atoms": "Ge2–H12", "group": "H", "length_ang": 1.542, "bond_order": 0.93, "charge": -0.1, "angle_from_the_leaving_atom": 95}, {"atoms": "Ge2–H13", "group": "H", "length_ang": 1.542, "bond_order": 0.93, "charge": -0.1, "angle_from_the_leaving_atom": 95}]}, {"point": "intermediate 1", "what": "an intermediate with the bond broken and a new group on the centre", "molecules": "Ge₂H₆O + GeH₃⁻ + 4 H₂O", "free_energy_at_25_C_kJ_per_mol": {"ωB97M-V": 89.0, "PBE0-D3(BJ)": 92.4, "r²SCAN-D4": 92.0, "LC-ωPBE-D3(BJ)": 110.0, "ωB97M-V in C-PCM": 87.6}, "energy_without_thermal_terms_by_ωB97M-V_kJ_per_mol": 23.5, "centre": "Ge2", "centre's_charge": 0.68, "centre's_neighbours": [{"atoms": "Ge2–Ge3", "group": "GeH₃, which leaves", "length_ang": 4.449, "bond_order": 0, "charge": -0.38}, {"atoms": "Ge2–Ge1", "group": "GeH₃", "length_ang": 2.436, "bond_order": 0.97, "charge": 0.25, "angle_from_the_leaving_atom": 83}, {"atoms": "Ge2–O4", "group": "OH", "length_ang": 1.84, "bond_order": 0.71, "charge": -0.82, "hydrogen_bonds_accepted": 2, "angle_from_the_leaving_atom": 43}, {"atoms": "Ge2–H12", "group": "H", "length_ang": 1.539, "bond_order": 0.95, "charge": -0.09, "angle_from_the_leaving_atom": 145}, {"atoms": "Ge2–H13", "group": "H", "length_ang": 1.543, "bond_order": 0.94, "charge": -0.1, "angle_from_the_leaving_atom": 87}]}, {"point": "saddle 2", "what": "Between the two ends of its descents, H17 moves from O4 to Ge3.", "unstable_mode_per_cm": "1319i", "that_mode_mostly_changes": ["O4–H17", "Ge3–H17"], "free_energy_at_25_C_kJ_per_mol": {"ωB97M-V": 115.7, "PBE0-D3(BJ)": 109.4, "r²SCAN-D4": 100.0, "LC-ωPBE-D3(BJ)": 124.2, "ωB97M-V in C-PCM": 103.4}, "energy_without_thermal_terms_by_ωB97M-V_kJ_per_mol": 68.5, "centre": "Ge2", "centre's_charge": 0.67, "centre's_neighbours": [{"atoms": "Ge2–Ge3", "group": "GeH₄, which leaves", "length_ang": 4.206, "bond_order": 0, "charge": -0.04}, {"atoms": "Ge2–Ge1", "group": "GeH₃", "length_ang": 2.439, "bond_order": 0.96, "charge": 0.23, "angle_from_the_leaving_atom": 128}, {"atoms": "Ge2–O4", "group": "O", "length_ang": 1.799, "bond_order": 0.81, "charge": -0.9, "hydrogen_bonds_accepted": 3, "angle_from_the_leaving_atom": 41}, {"atoms": "Ge2–H12", "group": "H", "length_ang": 1.55, "bond_order": 0.92, "charge": -0.12, "angle_from_the_leaving_atom": 119}, {"atoms": "Ge2–H13", "group": "H", "length_ang": 1.55, "bond_order": 0.93, "charge": -0.12, "angle_from_the_leaving_atom": 66}], "other_changing_bonds": [{"atoms": "Ge3–H17", "length_ang": 1.773, "bond_order": 0.63}, {"atoms": "O4–H17", "length_ang": 1.324, "bond_order": 0.32}]}, {"point": "the products' complex", "molecules": "Ge₂H₅O⁻ + GeH₄ + 4 H₂O", "free_energy_at_25_C_kJ_per_mol": {"ωB97M-V": 40.4, "PBE0-D3(BJ)": 47.7, "r²SCAN-D4": 39.3, "LC-ωPBE-D3(BJ)": 41.8, "ωB97M-V in C-PCM": 40.4}, "energy_without_thermal_terms_by_ωB97M-V_kJ_per_mol": -9.3, "centre": "Ge2", "centre's_charge": 0.68, "centre's_neighbours": [{"atoms": "Ge2–Ge3", "group": "GeH₄, which leaves", "length_ang": 4.117, "bond_order": 0, "charge": 0.38}, {"atoms": "Ge2–Ge1", "group": "GeH₃", "length_ang": 2.446, "bond_order": 0.95, "charge": 0.2}, {"atoms": "Ge2–O4", "group": "O", "length_ang": 1.778, "bond_order": 0.88, "charge": -0.96, "hydrogen_bonds_accepted": 3}, {"atoms": "Ge2–H12", "group": "H", "length_ang": 1.553, "bond_order": 0.91, "charge": -0.13}, {"atoms": "Ge2–H13", "group": "H", "length_ang": 1.554, "bond_order": 0.92, "charge": -0.13}], "imaginary_modes_counted_as_real_per_cm": ["37i"]}], "barrier": {"at_25_C_kJ_per_mol": {"ωB97M-V": 115.7, "PBE0-D3(BJ)": 109.4, "r²SCAN-D4": 104.1, "LC-ωPBE-D3(BJ)": 124.2, "ωB97M-V in C-PCM": 103.8}, "range_over_the_methods_kJ_per_mol": 20.4, "that_range_as_percent_of_ωB97M-V's_barrier": 18, "by_ωB97M-V_it_runs": "from the separate reactants to saddle 2", "its_parts_by_ωB97M-V_kJ_per_mol": {"energy_in_a_vacuum": 11.0, "the_continuum": 57.4, "zero_point_energy": -5.2, "thermal_enthalpy": -1.3, "minus_T_times_entropy": 53.7}, "the_same_rise_by_the_structures'_B3LYP-D4_kJ_per_mol": 113.6}, "rates": [{"celsius": 25, "barrier_by_ωB97M-V_kJ_per_mol": 115.7, "log10_of_the_rate_per_second_with_1_mol_per_L_of_etchant": {"ωB97M-V": -7.5, "PBE0-D3(BJ)": -6.4, "r²SCAN-D4": -5.4, "LC-ωPBE-D3(BJ)": -9.0, "ωB97M-V in C-PCM": -5.4}, "log10_of_the_dilute_rate_constant_from_the_separate_reactants_by_ωB97M-V_L_per_mol_s": -7.5}, {"celsius": 80, "barrier_by_ωB97M-V_kJ_per_mol": 125.7, "log10_of_the_rate_per_second_with_1_mol_per_L_of_etchant": {"ωB97M-V": -5.7, "PBE0-D3(BJ)": -4.8, "r²SCAN-D4": -3.9, "LC-ωPBE-D3(BJ)": -7.0, "ωB97M-V in C-PCM": -3.9}}], "net_reaction": {"about": "That bond's reaction with the neutral reagent, between separate molecules in the continuum with no explicit water, each at 1 mol/L but for water, which is pure. Against eight measured equilibria, ωB97M-V's net reactions are 28 kJ/mol (109%) too favourable for the four in which HF replaces a borate's OH, and 6 (47%) off on average for the rest.", "smiles": "O + [GeH3][GeH2][GeH3] >> [GeH4] + [OH][GeH2][GeH3]", "free_energy_at_25_C_kJ_per_mol": {"ωB97M-V": 8.3, "PBE0-D3(BJ)": 20.3, "r²SCAN-D4": 10.3, "LC-ωPBE-D3(BJ)": 12.8, "CCSD(T)": 15.0, "ωB97M-V in C-PCM": 9.5}, "energy_without_thermal_terms_by_ωB97M-V_kJ_per_mol": 27.6}, "starts_in_the_search": 8810, "series": ["Ge–GeH₃, with H or GeH₃ on the centre, in which what changes is the number of GeH₃ groups on the centre", "Ge(GeH₃)–GeH₃, with H or OH on the centre, in which what changes is the number of OH groups on the centre", "Ge(GeH₃)–GeH₃, with H or F on the centre, in which what changes is the number of F groups on the centre", "MH₂ with two M′H₃ groups, one of which leaves, in which what changes is the elements M and M′", "GeH₂(GeH₃)–GeH₃ with each etchant"], "structures_ang": {"the separate cluster": ["Ge 0.078 -1.775 1.013", "Ge -0.942 0.286 0.205", "Ge 0.616 1.564 -1.163", "H 1.325 -1.458 1.865", "H -0.905 -2.591 1.881", "H 0.518 -2.656 -0.175", "H -2.202 -0.053 -0.624", "H -1.400 1.145 1.406", "H -0.028 2.865 -1.689", "H 1.074 0.728 -2.376", "H 1.867 1.945 -0.344"], "the reactants' complex": ["Ge 0.146 1.001 2.698", "Ge -1.525 0.116 1.163", "Ge -2.508 1.907 -0.163", "O 2.169 -1.123 -0.741", "O 1.344 1.292 -1.184", "O 1.685 -2.319 1.539", "O 0.408 -2.305 -2.225", "O -0.588 0.225 -2.903", "H 0.598 -0.056 3.727", "H 1.391 1.495 1.934", "H -0.441 2.200 3.475", "H -0.906 -0.968 0.259", "H -2.648 -0.560 1.985", "H -3.455 1.359 -1.251", "H -3.329 2.834 0.761", "H -1.423 2.762 -0.847", "H 3.081 -1.272 -1.030", "H 1.709 0.358 -0.978", "H 0.994 1.617 -0.341", "H 1.887 -1.850 0.662", "H 0.773 -2.067 1.743", "H 1.133 -1.878 -1.641", "H -0.173 -2.768 -1.604", "H 0.024 0.716 -2.308", "H -0.344 -0.713 -2.730"], "saddle 1": ["Ge -0.623 1.445 -0.565", "Ge 0.011 -0.825 -1.181", "Ge -2.381 -1.778 -1.090", "O 2.162 -0.123 -1.369", "O 2.867 0.630 1.496", "O 0.446 0.546 2.833", "O 2.113 1.821 -3.064", "O -1.123 -1.690 2.493", "H -1.757 1.431 0.488", "H 0.532 2.303 -0.006", "H -1.181 2.174 -1.812", "H 0.577 -1.788 -0.118", "H 0.247 -1.164 -2.667", "H -2.572 -3.248 -1.593", "H -3.487 -0.995 -1.871", "H -2.994 -1.844 0.355", "H 2.438 0.162 -0.480", "H 1.989 0.599 1.946", "H 3.077 1.574 1.440", "H -0.135 -0.236 2.672", "H -0.094 1.311 2.583", "H 1.194 2.122 -3.091", "H 2.124 1.068 -2.363", "H -1.711 -1.688 1.715", "H -1.721 -1.803 3.248"], "intermediate 1": ["Ge 1.456 -3.142 -0.727", "Ge -0.719 -2.754 0.299", "Ge 1.303 0.894 1.849", "O -1.012 -0.937 0.296", "O -3.018 1.004 0.404", "O 0.608 2.487 -1.412", "O -0.439 0.067 -2.182", "O -1.257 3.212 0.511", "H 1.512 -2.427 -2.093", "H 2.574 -2.581 0.172", "H 1.696 -4.649 -0.945", "H -1.909 -3.286 -0.518", "H -0.813 -3.225 1.765", "H 2.463 0.795 2.946", "H 0.684 2.254 2.444", "H 2.222 1.660 0.773", "H -0.307 -0.468 0.831", "H -2.435 1.796 0.443", "H -2.386 0.252 0.374", "H 0.263 1.615 -1.730", "H 1.299 2.248 -0.767", "H 0.245 -0.528 -2.527", "H -0.670 -0.313 -1.296", "H -0.626 3.005 -0.222", "H -0.736 3.021 1.311"], "saddle 2": ["Ge 0.717 -3.693 -0.896", "Ge 0.345 -2.237 1.024", "Ge 1.716 1.703 1.557", "O -0.048 -0.581 0.441", "O 0.187 -0.160 -2.147", "O -0.341 2.586 -2.166", "O -2.434 0.444 0.785", "O -1.614 3.020 0.318", "H -0.498 -3.655 -1.848", "H 1.961 -3.246 -1.692", "H 0.932 -5.159 -0.457", "H -0.830 -2.740 1.900", "H 1.611 -2.133 1.913", "H 2.461 1.514 2.926", "H 0.946 3.049 1.836", "H 2.886 2.226 0.649", "H 0.729 0.368 0.938", "H 0.090 -0.364 -1.164", "H -0.522 -0.661 -2.576", "H -0.166 1.617 -2.174", "H -0.786 2.750 -1.305", "H -1.541 -0.010 0.649", "H -2.992 0.128 0.059", "H -1.949 2.106 0.507", "H -0.861 3.129 0.922"], "the products' complex": ["Ge 0.824 2.452 1.368", "Ge 1.452 1.143 -0.600", "Ge 1.055 -1.814 2.236", "O 0.017 0.385 -1.327", "O -0.870 1.414 -3.557", "O -2.168 0.576 0.065", "O -2.531 -2.173 -0.404", "O 0.033 -2.199 -1.549", "H -0.101 1.653 2.310", "H 0.069 3.738 0.960", "H 2.064 2.885 2.185", "H 2.473 0.040 -0.211", "H 2.133 2.068 -1.648", "H 2.013 -0.710 2.713", "H 1.735 -2.640 1.129", "H -0.231 -1.181 1.692", "H -1.555 2.045 -3.292", "H 0.715 -2.741 3.419", "H -0.519 1.035 -2.684", "H -1.292 0.534 -0.456", "H -1.898 0.733 0.982", "H -1.645 -2.308 -0.813", "H -2.513 -1.217 -0.169", "H 0.078 -1.184 -1.459", "H 0.660 -2.534 -0.891"]}, "run_times": ["search by a learned potential (OrbMol-v2) plus a model of solvation (25 atoms): 887 s on 32 vCPUs (AMD EPYC).", "convergence of saddles, with the descents to their ends, by B3LYP-D4 in C-PCM water, in PySCF, 2 runs (25 atoms): 1,016 to 1,458 s each on 8 vCPUs (Intel Xeon).", "relaxation of the lowest candidates by B3LYP-D4 in C-PCM water, in PySCF, 3 runs (25 atoms): 342 to 491 s each on 8 vCPUs (AMD EPYC).", "vibrations by B3LYP-D4 in C-PCM water, in PySCF, 5 runs (25 atoms): 727 to 1,181 s each on 16 vCPUs (AMD EPYC, Intel Xeon).", "search by a learned potential (OrbMol-v2) plus a model of solvation, 2 runs (11 to 14 atoms): 83 to 384 s each on 16 vCPUs (AMD EPYC).", "relaxation of the lowest candidates by B3LYP-D4 in C-PCM water, in PySCF, 5 runs (3 to 14 atoms): 17 to 130 s each on 4 vCPUs (AMD EPYC).", "vibrations by B3LYP-D4 in C-PCM water, in PySCF, 5 runs (3 to 14 atoms): 7 to 258 s each on 4 vCPUs (AMD EPYC, Intel Xeon).", "search by a learned potential (OrbMol-v2) plus a model of solvation, with no result as it stopped with an error: 64 s on 16 vCPUs (AMD EPYC).", "search by a learned potential (OrbMol-v2) plus a model of solvation, 3 runs (3 to 9 atoms): 10 to 26 s each on 4 vCPUs (AMD EPYC).", "def2-TZVPD single points in PySCF, in four functionals in SMD water, and in ωB97M-V also in C-PCM and a vacuum, 10 runs (3 to 25 atoms): 18 to 1,372 s each on 4 vCPUs (AMD EPYC, Intel Xeon)."]}